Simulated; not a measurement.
{"formula": "AgCd2AlS4", "space_group": "I-42m", "property": "point defect", "of": {"defect": "Li on Cd's site"}, "method": {"name": "r²SCAN supercell at one k-point, searched from several starting structures in PBEsol, corrected for its size, and set against HSE06's band edges", "program": "VASP 6.6.1, with our DFT code for the band edges and the permittivity, and pydefect 0.10.1 for the correction", "known_error": "Twenty-four acceptors' levels were 0.26 eV from measured ones on average, and mostly too deep, and localised holes were up to 0.8 eV too deep; formation energies were 0.5 eV off for Schottky and Frenkel pairs, nearly all in halides, and a like calculation of neutral oxygen vacancies was 0.8 eV off."}, "notes": ["Charges from +1 to −1 were calculated, in a supercell of 48 atoms whose images lie 10.7 Å apart. There, at one mean-value k-point, away from Γ, VASP relaxed ten defect structures with PBEsol, and then, with r²SCAN, the best at each charge that the defect held. A relaxation stops, often at its first step in the second functional, once it is predicted to gain under 4 meV more in the first or 8 meV in the second, and that gain is counted. One that runs out of steps may have up to 50 meV left. The size correction (after Kumagai and Oba) uses a static permittivity of 8.3 to 8.6 by axis.", "The remaining notes are on the crystal's structure and ground state.", "r²SCAN puts Cu's and Ag's filled d levels too high, so such a compound's gap is typically 0.6 to 1.1 eV too narrow, and can close."], "caution": "Some of these results are doubtful; see the notes after them.", "structure": {"cell": {"a": 5.818, "c": 10.997}, "sites": [["Ag", "2a", 0, 0, 0], ["Cd", "4d", 0, 0.5, 0.25], ["Al", "2b", 0, 0, 0.5], ["S", "8i", 0.2271, 0.2271, 0.3843]], "relaxed_in": "r²SCAN", "starting_structure": "a calculated one, made by putting other elements into a structure from the Materials Project or the Crystallography Open Database and relaxing it with the learned potential PET-OMat"}, "values": {"host_band_gap_eV": 2.47, "stable_charges": [0, -1], "further_charges_may_be_stable": true, "transition_levels": [{"charges": "0/-1", "above_valence_band_eV": 0.61, "below_conduction_band_eV": 1.86, "kind": "hole localised at the defect"}], "formation_energy_with_fermi_level_at_valence_band_top_eV": {"+1": 1.35, "0": 0.89, "-1": 1.5}, "formation_energy_with_fermi_level_in_mid_gap_eV": 0.26, "growth_for_these_energies": {"favours_the_defect": "most", "chemical_potentials_from_elements_at_0_K_eV": {"Li": -2.42, "Cd": -1.58}, "in_equilibrium_with": ["solid CdS from the Materials Project", "solid AgAlS₂ from the Materials Project", "solid AgS₂ (structure by analogy)", "solid Ag₂S from the Materials Project", "solid LiAgAl₂S₄ from OQMD"]}, "unpaired_electrons": {"0": 1, "-1": 0}}, "ground_state": {"method": "r²SCAN", "program": "our DFT code", "energy_above_hull_meV_per_atom": 0, "magnetic_order": "none"}, "notes_on_the_results": {"notes": ["Aligned by the mean electrostatic potential, HSE06's valence-band top lies 0.52 eV below r²SCAN's, and its conduction-band bottom 0.17 eV above r²SCAN's, whose gap is 1.79 eV with the supercell's settings. Unless it is said below, a deep level stays put while those edges move, so its depth changes by that edge's shift.", "At the level (0/−1) the hole is localised on and around one Ag (one with 4 S neighbours). Its energy is taken from the orbital that it empties, in the distorted cell with that orbital filled, since r²SCAN would spread it out, and moves with the valence-band top from r²SCAN to HSE06. In our tests holes that spread this far over their neighbours came out 0.2 to 0.3 eV too deep in a cell of the usual size. It isn't known whether the defect can turn positive, since no starting structure put a second hole into the first one's distortion.", "At a charge of −1, it has 4 S at 2.46 Å, where Cd had 4 S at 2.54 Å. At a charge of 0 the defect has the localised hole. 35% of its orbital is on one Ag, with 31% in all on three S nearby. The Ag's 4 bonds to S, of 2.54 to 2.60 Å, shorten by between 0.03 and 0.08 Å.", "At a charge of +1 it or the atoms near it can rearrange, but the best such structure that was found misses being stable by 0.47 eV where it comes nearest: it has 4 S at 2.33 to 2.47 Å, where Cd had 4 S at 2.54 Å, and lies 0.5 Å off the site, and 2 S atoms have moved 1.0 to 1.1 Å off their sites, and two S have formed a bond of 2.13 Å.", "The following capture's numbers are only for information, and aren't settled, since the carrier is loosely trapped, and in GaN such a one's emission came out 0.8 eV too low. At a charge of 0 the defect can capture an electron from the conduction-band bottom, which frees 1.86 eV. The atoms then move, by 1.7 amu^½ Å in mass-weighted distance, and give 0.24 eV to phonons, so the emission peaks at 1.62 eV. Of that relaxation, 0.11 eV is the correction for the cell's size, mostly for the ions' polarisation beyond it. The motion and its forces are only those within the cell. By the forces that set off that motion, the phonons' mean energy is 34 meV, and so the Huang–Rhys factor is 7.0. That makes the band 0.21 eV wide at half its height in the cold, and 0.28 eV at 300 K. The two states' parabolas cross 2.8 eV up, which is the classical barrier to capture without light. Any error in HSE06's gap passes into these energies.", "With the Fermi level less than 0.97 eV below the conduction-band bottom its energy is below zero, so it would form until it had pushed the Fermi level back.", "Only the nearest neighbours are listed, so longer bonds may be left out. HSE06 often makes so wide a gap too narrow, by a few tenths of an eV or, in the widest, by over 2 eV, so levels may lie further from one edge or both than is given, and one just inside the true gap may be missed. The edges' error also passes into the formation energies of charged states, and of those with a shallow or localised carrier."]}, "run_times": {"this_property": ["Our DFT code, r²SCAN single point (8 atoms, 75 k-points): 7 s on 4 vCPUs (AMD EPYC).", "Our DFT code, HSE06 single point with band energies (8 atoms, 75 k-points, bands at 2 k-points): 58 s on 16 vCPUs (AMD EPYC).", "Our DFT code, r²SCAN single point with band energies (8 atoms, 5×5×5 k-mesh, bands at 4 k-points): 8 s on 4 vCPUs (AMD EPYC).", "Our DFT code, r²SCAN DFPT Γ-point phonons, permittivity and Born charges with their ground state (8 atoms, 75 k-points, further k-points of its own for the field's response): 75 s on 4 vCPUs (Intel Xeon 6975P-C).", "pydefect, finite-size charge corrections, 13 runs: 2 to 3 s each on 4 vCPUs (AMD EPYC), summing to 27 s.", "Its runs, timed or not, include those on the perfect crystal, and any on an element, but not those behind its hull of competing phases."]}}